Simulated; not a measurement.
{"series": "A molecule breaks one of a surface atom's bonds (the etchant: HF; the surface: Si(100)-(2×1), with one H on each dimer atom; the site: 1; the bond: to *SiH (a dimer bond); the atom's end groups: F; the atom's bonds to the solid: 3; the reacting element: Sn)", "what_changes": "the proton's relay", "about": "These values are gathered from the members' own records, and the series may have further members that aren't given here. A pair of members is compared in the methods that have both. The methods disagree on it if two put it in opposite orders, each by more than any stated margin, and it's otherwise too close to tell if one is within that margin. Signs are counted likewise. A percentage is null where the mean size is within the margin. Agreement between methods doesn't show that they're right.", "quantities": [{"quantity": "the barrier from the lowest earlier minimum on the surface to the saddle, in eV", "methods_and_checks": ["Plane-wave PAW DFT on slabs in VASP 6.6.1, with no zero-point terms. A learned potential proposed the structures, r²SCAN+rVV10 converged them, and any other method is a single point on those. Where 17 saddles from the same search were set against experiments, mostly for small molecules on silicon and metals, r²SCAN+rVV10's energy from the gas was off by 0.38 eV on average (70% of their mean size), and too low in 16. Against seven measured activation energies of eliminations from silanes, halodisilanes and germanes in the gas, r²SCAN+rVV10 with zero-point terms was off by 0.18 eV on average (8%), and missed our mark on the changes between like reactions (0.28 eV off, or about 100% of their mean size). On those molecules ωB97M-V (7%) and CCSD(T) (5%) met our marks. The highest step of one atom's removal didn't predict the measured activation energies of eight whole etches of Si and SiO₂, and missed our mark. Three of those, all by halogens or their atoms, had a stage for which no path to a stable product was found, and the other five were off by 0.8 eV on average (about 80%). These checks, and any counts of repeated searches, are from calculations in our DFT code, another code. The quickest 26 of 28 steps that were searched afresh in both codes had the same sort of outcome, though in one a search found only a part of the path. Their r²SCAN+rVV10 barriers and other energies differed by a mean 0.018 eV (under 2%), and by at most 0.05 eV but for two reaction energies (0.13 and 0.28 eV), whose searches probably found different products. The other 2 weren't compared. RPBE has no dispersion term, so can put a state that dispersion binds, as it does a large adsorbed molecule, far too high. The methods' agreement is therefore also counted without it. A value “on a cluster” is a hybrid's on the slab, corrected to the named method on a cluster that is cut from it, and so isn't independent of that hybrid's."], "members": [{"member": "H₂O", "note": "Its own record lists a doubt.", "r²SCAN+rVV10": 1.32, "HSE06-D3(BJ)": 1.46, "rev-vdW-DF2": 1.27, "RPBE": 1.56, "ωB97M-V on a cluster": 1.58}, {"member": "none", "note": "Its own record lists a doubt.", "r²SCAN+rVV10": 1.35, "HSE06-D3(BJ)": 1.46, "rev-vdW-DF2": 1.28, "RPBE": 1.3, "ωB97M-V on a cluster": 1.52}], "agreement": {"margin": 0.03, "all methods but RPBE and ωB97M-V on a cluster": {"on_each_member's_sign": {"agree": 2, "disagree": 0}, "on_each_pair's_order": {"agree": 0, "disagree": 0, "too_close_to_tell": 1}}, "all methods": {"on_each_member's_sign": {"agree": 2, "disagree": 0}, "on_each_pair's_order": {"agree": 0, "disagree": 0, "too_close_to_tell": 1}}, "HSE06-D3(BJ) against r²SCAN+rVV10": {"on_each_member's_sign": {"agree": 2, "disagree": 0}, "on_each_pair's_order": {"agree": 0, "disagree": 0, "too_close_to_tell": 1}, "mean_difference": 0.125, "mean_absolute_difference_as_percent_of_the_mean_size": 9.4, "mean_absolute_difference_in_changes_between_members_as_percent_of_their_mean_size": 100.0}, "rev-vdW-DF2 against r²SCAN+rVV10": {"on_each_member's_sign": {"agree": 2, "disagree": 0}, "on_each_pair's_order": {"agree": 0, "disagree": 0, "too_close_to_tell": 1}, "mean_difference": -0.06, "mean_absolute_difference_as_percent_of_the_mean_size": 4.5, "mean_absolute_difference_in_changes_between_members_as_percent_of_their_mean_size": 66.7}, "RPBE against r²SCAN+rVV10": {"on_each_member's_sign": {"agree": 2, "disagree": 0}, "on_each_pair's_order": {"agree": 0, "disagree": 0, "too_close_to_tell": 1}, "mean_difference": 0.095, "mean_absolute_difference_as_percent_of_the_mean_size": 10.9, "mean_absolute_difference_in_changes_between_members_as_percent_of_their_mean_size": 966.7}, "ωB97M-V on a cluster against r²SCAN+rVV10": {"on_each_member's_sign": {"agree": 2, "disagree": 0}, "on_each_pair's_order": {"agree": 0, "disagree": 0, "too_close_to_tell": 1}, "mean_difference": 0.215, "mean_absolute_difference_as_percent_of_the_mean_size": 16.1, "mean_absolute_difference_in_changes_between_members_as_percent_of_their_mean_size": 300.0}}}, {"quantity": "the largest rise on the whole way from the reactants to the products, any desorption included, in eV", "methods_and_checks": ["Plane-wave PAW DFT on slabs in VASP 6.6.1, with no zero-point terms. A learned potential proposed the structures, r²SCAN+rVV10 converged them, and any other method is a single point on those. Where 17 saddles from the same search were set against experiments, mostly for small molecules on silicon and metals, r²SCAN+rVV10's energy from the gas was off by 0.38 eV on average (70% of their mean size), and too low in 16. Against seven measured activation energies of eliminations from silanes, halodisilanes and germanes in the gas, r²SCAN+rVV10 with zero-point terms was off by 0.18 eV on average (8%), and missed our mark on the changes between like reactions (0.28 eV off, or about 100% of their mean size). On those molecules ωB97M-V (7%) and CCSD(T) (5%) met our marks. The highest step of one atom's removal didn't predict the measured activation energies of eight whole etches of Si and SiO₂, and missed our mark. Three of those, all by halogens or their atoms, had a stage for which no path to a stable product was found, and the other five were off by 0.8 eV on average (about 80%). These checks, and any counts of repeated searches, are from calculations in our DFT code, another code. The quickest 26 of 28 steps that were searched afresh in both codes had the same sort of outcome, though in one a search found only a part of the path. Their r²SCAN+rVV10 barriers and other energies differed by a mean 0.018 eV (under 2%), and by at most 0.05 eV but for two reaction energies (0.13 and 0.28 eV), whose searches probably found different products. The other 2 weren't compared. RPBE has no dispersion term, so can put a state that dispersion binds, as it does a large adsorbed molecule, far too high. The methods' agreement is therefore also counted without it. A value “on a cluster” is a hybrid's on the slab, corrected to the named method on a cluster that is cut from it, and so isn't independent of that hybrid's."], "members": [{"member": "H₂O", "note": "Its own record lists a doubt.", "r²SCAN+rVV10": 1.32, "HSE06-D3(BJ)": 1.46, "rev-vdW-DF2": 1.27, "RPBE": 1.56, "ωB97M-V on a cluster": 1.58}, {"member": "none", "note": "Its own record lists a doubt.", "r²SCAN+rVV10": 1.35, "HSE06-D3(BJ)": 1.46, "rev-vdW-DF2": 1.28, "RPBE": 1.3, "ωB97M-V on a cluster": 1.52}], "agreement": {"margin": 0.03, "all methods but RPBE and ωB97M-V on a cluster": {"on_each_member's_sign": {"agree": 2, "disagree": 0}, "on_each_pair's_order": {"agree": 0, "disagree": 0, "too_close_to_tell": 1}}, "all methods": {"on_each_member's_sign": {"agree": 2, "disagree": 0}, "on_each_pair's_order": {"agree": 0, "disagree": 0, "too_close_to_tell": 1}}, "HSE06-D3(BJ) against r²SCAN+rVV10": {"on_each_member's_sign": {"agree": 2, "disagree": 0}, "on_each_pair's_order": {"agree": 0, "disagree": 0, "too_close_to_tell": 1}, "mean_difference": 0.125, "mean_absolute_difference_as_percent_of_the_mean_size": 9.4, "mean_absolute_difference_in_changes_between_members_as_percent_of_their_mean_size": 100.0}, "rev-vdW-DF2 against r²SCAN+rVV10": {"on_each_member's_sign": {"agree": 2, "disagree": 0}, "on_each_pair's_order": {"agree": 0, "disagree": 0, "too_close_to_tell": 1}, "mean_difference": -0.06, "mean_absolute_difference_as_percent_of_the_mean_size": 4.5, "mean_absolute_difference_in_changes_between_members_as_percent_of_their_mean_size": 66.7}, "RPBE against r²SCAN+rVV10": {"on_each_member's_sign": {"agree": 2, "disagree": 0}, "on_each_pair's_order": {"agree": 0, "disagree": 0, "too_close_to_tell": 1}, "mean_difference": 0.095, "mean_absolute_difference_as_percent_of_the_mean_size": 10.9, "mean_absolute_difference_in_changes_between_members_as_percent_of_their_mean_size": 966.7}, "ωB97M-V on a cluster against r²SCAN+rVV10": {"on_each_member's_sign": {"agree": 2, "disagree": 0}, "on_each_pair's_order": {"agree": 0, "disagree": 0, "too_close_to_tell": 1}, "mean_difference": 0.215, "mean_absolute_difference_as_percent_of_the_mean_size": 16.1, "mean_absolute_difference_in_changes_between_members_as_percent_of_their_mean_size": 300.0}}}, {"quantity": "the saddle's energy from the gas, in eV", "methods_and_checks": ["Plane-wave PAW DFT on slabs in VASP 6.6.1, with no zero-point terms. A learned potential proposed the structures, r²SCAN+rVV10 converged them, and any other method is a single point on those. Where 17 saddles from the same search were set against experiments, mostly for small molecules on silicon and metals, r²SCAN+rVV10's energy from the gas was off by 0.38 eV on average (70% of their mean size), and too low in 16. Against seven measured activation energies of eliminations from silanes, halodisilanes and germanes in the gas, r²SCAN+rVV10 with zero-point terms was off by 0.18 eV on average (8%), and missed our mark on the changes between like reactions (0.28 eV off, or about 100% of their mean size). On those molecules ωB97M-V (7%) and CCSD(T) (5%) met our marks. The highest step of one atom's removal didn't predict the measured activation energies of eight whole etches of Si and SiO₂, and missed our mark. Three of those, all by halogens or their atoms, had a stage for which no path to a stable product was found, and the other five were off by 0.8 eV on average (about 80%). These checks, and any counts of repeated searches, are from calculations in our DFT code, another code. The quickest 26 of 28 steps that were searched afresh in both codes had the same sort of outcome, though in one a search found only a part of the path. Their r²SCAN+rVV10 barriers and other energies differed by a mean 0.018 eV (under 2%), and by at most 0.05 eV but for two reaction energies (0.13 and 0.28 eV), whose searches probably found different products. The other 2 weren't compared. RPBE has no dispersion term, so can put a state that dispersion binds, as it does a large adsorbed molecule, far too high. The methods' agreement is therefore also counted without it. A value “on a cluster” is a hybrid's on the slab, corrected to the named method on a cluster that is cut from it, and so isn't independent of that hybrid's."], "members": [{"member": "H₂O", "note": "Its own record lists a doubt.", "r²SCAN+rVV10": 0.2, "HSE06-D3(BJ)": 0.47, "rev-vdW-DF2": 0.25, "RPBE": 1.06, "ωB97M-V on a cluster": 0.6}, {"member": "none", "note": "Its own record lists a doubt.", "r²SCAN+rVV10": 0.71, "HSE06-D3(BJ)": 0.9, "rev-vdW-DF2": 0.7, "RPBE": 1.06, "ωB97M-V on a cluster": 0.96}], "agreement": {"margin": 0.03, "all methods but RPBE and ωB97M-V on a cluster": {"on_each_member's_sign": {"agree": 2, "disagree": 0}, "on_each_pair's_order": {"agree": 1, "disagree": 0}}, "all methods": {"on_each_member's_sign": {"agree": 2, "disagree": 0}, "on_each_pair's_order": {"agree": 0, "disagree": 0, "too_close_to_tell": 1}}, "HSE06-D3(BJ) against r²SCAN+rVV10": {"on_each_member's_sign": {"agree": 2, "disagree": 0}, "on_each_pair's_order": {"agree": 1, "disagree": 0}, "mean_difference": 0.23, "mean_absolute_difference_as_percent_of_the_mean_size": 50.5, "mean_absolute_difference_in_changes_between_members_as_percent_of_their_mean_size": 15.7}, "rev-vdW-DF2 against r²SCAN+rVV10": {"on_each_member's_sign": {"agree": 2, "disagree": 0}, "on_each_pair's_order": {"agree": 1, "disagree": 0}, "mean_difference": 0.02, "mean_absolute_difference_as_percent_of_the_mean_size": 6.6, "mean_absolute_difference_in_changes_between_members_as_percent_of_their_mean_size": 11.8}, "RPBE against r²SCAN+rVV10": {"on_each_member's_sign": {"agree": 2, "disagree": 0}, "on_each_pair's_order": {"agree": 0, "disagree": 0, "too_close_to_tell": 1}, "mean_difference": 0.605, "mean_absolute_difference_as_percent_of_the_mean_size": 133.0, "mean_absolute_difference_in_changes_between_members_as_percent_of_their_mean_size": 100.0}, "ωB97M-V on a cluster against r²SCAN+rVV10": {"on_each_member's_sign": {"agree": 2, "disagree": 0}, "on_each_pair's_order": {"agree": 1, "disagree": 0}, "mean_difference": 0.325, "mean_absolute_difference_as_percent_of_the_mean_size": 71.4, "mean_absolute_difference_in_changes_between_members_as_percent_of_their_mean_size": 29.4}}}, {"quantity": "the adsorption energy, in eV", "methods_and_checks": ["Plane-wave PAW DFT on slabs in VASP 6.6.1, with no zero-point terms. A learned potential proposed the structures, r²SCAN+rVV10 converged them, and any other method is a single point on those. Where 17 saddles from the same search were set against experiments, mostly for small molecules on silicon and metals, r²SCAN+rVV10's energy from the gas was off by 0.38 eV on average (70% of their mean size), and too low in 16. Against seven measured activation energies of eliminations from silanes, halodisilanes and germanes in the gas, r²SCAN+rVV10 with zero-point terms was off by 0.18 eV on average (8%), and missed our mark on the changes between like reactions (0.28 eV off, or about 100% of their mean size). On those molecules ωB97M-V (7%) and CCSD(T) (5%) met our marks. The highest step of one atom's removal didn't predict the measured activation energies of eight whole etches of Si and SiO₂, and missed our mark. Three of those, all by halogens or their atoms, had a stage for which no path to a stable product was found, and the other five were off by 0.8 eV on average (about 80%). These checks, and any counts of repeated searches, are from calculations in our DFT code, another code. The quickest 26 of 28 steps that were searched afresh in both codes had the same sort of outcome, though in one a search found only a part of the path. Their r²SCAN+rVV10 barriers and other energies differed by a mean 0.018 eV (under 2%), and by at most 0.05 eV but for two reaction energies (0.13 and 0.28 eV), whose searches probably found different products. The other 2 weren't compared. RPBE has no dispersion term, so can put a state that dispersion binds, as it does a large adsorbed molecule, far too high. The methods' agreement is therefore also counted without it. A value “on a cluster” is a hybrid's on the slab, corrected to the named method on a cluster that is cut from it, and so isn't independent of that hybrid's."], "members": [{"member": "H₂O", "note": "Its own record lists a doubt.", "r²SCAN+rVV10": -1.12, "HSE06-D3(BJ)": -0.98, "rev-vdW-DF2": -1.02, "RPBE": -0.5, "ωB97M-V on a cluster": -0.98}, {"member": "none", "note": "Its own record lists a doubt.", "r²SCAN+rVV10": -0.64, "HSE06-D3(BJ)": -0.56, "rev-vdW-DF2": -0.59, "RPBE": -0.25, "ωB97M-V on a cluster": -0.56}], "agreement": {"margin": 0.03, "all methods but RPBE and ωB97M-V on a cluster": {"on_each_member's_sign": {"agree": 2, "disagree": 0}, "on_each_pair's_order": {"agree": 1, "disagree": 0}}, "all methods": {"on_each_member's_sign": {"agree": 2, "disagree": 0}, "on_each_pair's_order": {"agree": 1, "disagree": 0}}, "HSE06-D3(BJ) against r²SCAN+rVV10": {"on_each_member's_sign": {"agree": 2, "disagree": 0}, "on_each_pair's_order": {"agree": 1, "disagree": 0}, "mean_difference": 0.11, "mean_absolute_difference_as_percent_of_the_mean_size": 12.5, "mean_absolute_difference_in_changes_between_members_as_percent_of_their_mean_size": 12.5}, "rev-vdW-DF2 against r²SCAN+rVV10": {"on_each_member's_sign": {"agree": 2, "disagree": 0}, "on_each_pair's_order": {"agree": 1, "disagree": 0}, "mean_difference": 0.075, "mean_absolute_difference_as_percent_of_the_mean_size": 8.5, "mean_absolute_difference_in_changes_between_members_as_percent_of_their_mean_size": 10.4}, "RPBE against r²SCAN+rVV10": {"on_each_member's_sign": {"agree": 2, "disagree": 0}, "on_each_pair's_order": {"agree": 1, "disagree": 0}, "mean_difference": 0.505, "mean_absolute_difference_as_percent_of_the_mean_size": 57.4, "mean_absolute_difference_in_changes_between_members_as_percent_of_their_mean_size": 47.9}, "ωB97M-V on a cluster against r²SCAN+rVV10": {"on_each_member's_sign": {"agree": 2, "disagree": 0}, "on_each_pair's_order": {"agree": 1, "disagree": 0}, "mean_difference": 0.11, "mean_absolute_difference_as_percent_of_the_mean_size": 12.5, "mean_absolute_difference_in_changes_between_members_as_percent_of_their_mean_size": 12.5}}}, {"quantity": "the reaction energy, in eV", "methods_and_checks": ["Plane-wave PAW DFT on slabs in VASP 6.6.1, with no zero-point terms. A learned potential proposed the structures, r²SCAN+rVV10 converged them, and any other method is a single point on those. Where 17 saddles from the same search were set against experiments, mostly for small molecules on silicon and metals, r²SCAN+rVV10's energy from the gas was off by 0.38 eV on average (70% of their mean size), and too low in 16. Against seven measured activation energies of eliminations from silanes, halodisilanes and germanes in the gas, r²SCAN+rVV10 with zero-point terms was off by 0.18 eV on average (8%), and missed our mark on the changes between like reactions (0.28 eV off, or about 100% of their mean size). On those molecules ωB97M-V (7%) and CCSD(T) (5%) met our marks. The highest step of one atom's removal didn't predict the measured activation energies of eight whole etches of Si and SiO₂, and missed our mark. Three of those, all by halogens or their atoms, had a stage for which no path to a stable product was found, and the other five were off by 0.8 eV on average (about 80%). These checks, and any counts of repeated searches, are from calculations in our DFT code, another code. The quickest 26 of 28 steps that were searched afresh in both codes had the same sort of outcome, though in one a search found only a part of the path. Their r²SCAN+rVV10 barriers and other energies differed by a mean 0.018 eV (under 2%), and by at most 0.05 eV but for two reaction energies (0.13 and 0.28 eV), whose searches probably found different products. The other 2 weren't compared. RPBE has no dispersion term, so can put a state that dispersion binds, as it does a large adsorbed molecule, far too high. The methods' agreement is therefore also counted without it. A value “on a cluster” is a hybrid's on the slab, corrected to the named method on a cluster that is cut from it, and so isn't independent of that hybrid's. A relay comes back unchanged, so it can't change this energy. Any differences here only show which forms of the surface and the product each case's search found."], "members": [{"member": "H₂O", "note": "Its own record lists a doubt.", "r²SCAN+rVV10": -0.58, "HSE06-D3(BJ)": -0.36, "rev-vdW-DF2": -0.49, "RPBE": -0.07, "ωB97M-V on a cluster": -0.52}, {"member": "none", "note": "Its own record lists a doubt.", "r²SCAN+rVV10": -0.58, "HSE06-D3(BJ)": -0.36, "rev-vdW-DF2": -0.49, "RPBE": -0.07, "ωB97M-V on a cluster": -0.52}], "agreement": {"margin": 0.03, "all methods but RPBE and ωB97M-V on a cluster": {"on_each_member's_sign": {"agree": 2, "disagree": 0}, "on_each_pair's_order": {"agree": 0, "disagree": 0, "too_close_to_tell": 1}}, "all methods": {"on_each_member's_sign": {"agree": 2, "disagree": 0}, "on_each_pair's_order": {"agree": 0, "disagree": 0, "too_close_to_tell": 1}}, "HSE06-D3(BJ) against r²SCAN+rVV10": {"on_each_member's_sign": {"agree": 2, "disagree": 0}, "on_each_pair's_order": {"agree": 0, "disagree": 0, "too_close_to_tell": 1}, "mean_difference": 0.22, "mean_absolute_difference_as_percent_of_the_mean_size": 37.9, "mean_absolute_difference_in_changes_between_members_as_percent_of_their_mean_size": null}, "rev-vdW-DF2 against r²SCAN+rVV10": {"on_each_member's_sign": {"agree": 2, "disagree": 0}, "on_each_pair's_order": {"agree": 0, "disagree": 0, "too_close_to_tell": 1}, "mean_difference": 0.09, "mean_absolute_difference_as_percent_of_the_mean_size": 15.5, "mean_absolute_difference_in_changes_between_members_as_percent_of_their_mean_size": null}, "RPBE against r²SCAN+rVV10": {"on_each_member's_sign": {"agree": 2, "disagree": 0}, "on_each_pair's_order": {"agree": 0, "disagree": 0, "too_close_to_tell": 1}, "mean_difference": 0.51, "mean_absolute_difference_as_percent_of_the_mean_size": 87.9, "mean_absolute_difference_in_changes_between_members_as_percent_of_their_mean_size": null}, "ωB97M-V on a cluster against r²SCAN+rVV10": {"on_each_member's_sign": {"agree": 2, "disagree": 0}, "on_each_pair's_order": {"agree": 0, "disagree": 0, "too_close_to_tell": 1}, "mean_difference": 0.06, "mean_absolute_difference_as_percent_of_the_mean_size": 10.3, "mean_absolute_difference_in_changes_between_members_as_percent_of_their_mean_size": null}}}]}